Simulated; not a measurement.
{"formula": "Na2TiF5", "space_group": "P2_1/c", "property": "Bader charges", "method": {"name": "r²SCAN+U (U = 1.4 eV on Ti), with Bader's analysis of the density", "program": "our DFT code", "known_error": "In our tests on over 100 crystals, our DFT code's and VASP's mean charges of an element differed by 0.01 e in the median, and by about 0.3 e at most, in perchlorates, where our DFT code's match a calculation with all the electrons."}, "notes": ["A Bader charge is not an oxidation state: in a salt it's usually smaller, and in an alloy it also counts how the atoms share the space.", "Our own script averages the atoms' charges, and gives any maximum of the density on a bond between two like atoms of a non-metal or metalloid to those atoms.", "The remaining notes are on the crystal's structure and ground state.", "In our tests on five chlorides and bromides, the gap in r²SCAN with a U was up to 1.5 eV too narrow. We have tested no fluoride, whose gap may be several eV too narrow.", "r²SCAN+U can choose the wrong magnetic order, or give one to a crystal that really has none.", "A U can give moments to a compound with one d electron that really has none, as it does the metal SrVO₃, and VO₂, whose ions really pair."], "caution": "The crystal's structure or ground state is in some doubt; see the notes after the results.", "structure": {"cell": {"a": 7.471, "b": 5.283, "c": 11.141, "beta": 108.19}, "sites": [["Na", "4e", 0.1537, 0.065, 0.3154], ["Na", "4e", 0.3458, 0.5052, 0.1387], ["Ti", "2a", 0, 0, 0], ["Ti", "2b", 0.5, 0, 0], ["F", "4e", 0.0182, 0.2384, 0.6267], ["F", "4e", 0.1195, 0.7147, 0.6451], ["F", "4e", 0.248, 0.1555, 0.9957], ["F", "4e", 0.3889, 0.692, 0.9245], ["F", "4e", 0.4432, 0.1687, 0.8302]], "relaxed_in": "r²SCAN+U (U = 1.4 eV on Ti)", "starting_structure": "a calculated one from the Materials Project"}, "values": {"mean_charges_e": {"Na": 0.91, "Ti": 2.2, "F": -0.8}, "mean_basin_volumes_Å3": {"Na": 8.4, "Ti": 8.1, "F": 15.9}}, "ground_state": {"method": "r²SCAN+U", "program": "our DFT code", "energy_above_hull_meV_per_atom": 8, "magnetic_order": "ferromagnetic", "kind_of_order_is_decided_in_this_method": false}, "notes_on_the_results": {"notes": ["The remaining notes are on the crystal's structure and ground state.", "The magnetic order is undecided, since the lowest states are too close to rank with confidence."]}, "run_times": {"this_property": ["Our DFT code, r²SCAN+U single point with Bader charges (32 atoms, 100 k-points, spin-polarised): 87 s on 16 vCPUs (Intel Xeon)."]}}